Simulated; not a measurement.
{"formula": "Y2MgIrO6", "space_group": "R3", "property": "magnetic ordering temperature, exchange couplings and magnons", "method": {"name": "r²SCAN linear response, with a classical Monte Carlo", "program": "The DFT code and UppASD 6.0.2", "known_error": "On insulators it came within a fifth of the measured ordering temperature for 10 of 16 in our first test, but within a quarter for only 3 of 11 in a second, where it gave 0.5 to 5 times the measured one."}, "notes": ["These values belong to the calculated collinear order, which may well not be the real one, and another order would have others.", "The spins are turned slightly, with all the electrons free to relax, and the energy is mapped on E = −Σ J e·e over pairs of unit vectors, so a positive J favours parallel spins.", "The response is on a k-mesh of 108 points, with 212 empty bands and a smearing of 0.05 eV.", "The model leaves out anisotropy, which can hold a collinear order against a small gain.", "The Curie–Weiss temperature is much rougher than an ordering temperature, and can have the wrong sign where couplings compete.", "A coupling's neighbours are the number of such pairs that an atom of its first site has, on average.", "With the same couplings, quantum spins S would have mean-field and Curie–Weiss temperatures (S + 1)/S times as large as these classical ones.", "The values leave out spin–orbit coupling.", "The remaining notes are on the crystal's structure and ground state.", "The ground state's two gaps alone don't show whether spin–orbit coupling has inverted the bands.", "The magnetic orders were compared without spin–orbit coupling, which is strong on Ir, and can change which is lowest.", "r²SCAN can choose the wrong magnetic order, or give one to a crystal that really has none."], "caution": "Some of these results are doubtful; see the notes after them.", "structure": {"cell": {"a": 5.491, "c": 13.673}, "sites": [["Y", "3a", 0, 0, 0], ["Y", "3a", 0, 0, 0.4973], ["Mg", "3a", 0, 0, 0.2246], ["Ir", "3a", 0, 0, 0.718], ["O", "9b", 0.0675, 0.345, 0.7938], ["O", "9b", 0.0702, 0.7181, 0.2953]], "relaxed_in": "r²SCAN", "starting_structure": "a calculated one from the Alexandria database"}, "values": {"neel_temperature_K": null, "mean_field_temperature_K": null, "curie_weiss_temperature_K": -16, "model_keeps_the_order": false, "magnon_bandwidth_meV": null, "mean_spins_with_what_they_induce_μB": {"Ir": 0.96}, "chief_couplings": [{"pair": "Ir–Ir", "distance_Å": 5.49, "neighbours": 4, "spins": "opposed", "J_meV": 0.28}, {"pair": "Ir–Ir", "distance_Å": 5.49, "neighbours": 2, "spins": "parallel", "J_meV": -0.03}, {"pair": "Ir–Ir", "distance_Å": 5.55, "neighbours": 2, "spins": "opposed", "J_meV": -2.99}, {"pair": "Ir–Ir", "distance_Å": 5.55, "neighbours": 4, "spins": "parallel", "J_meV": 0.15}, {"pair": "Ir–Ir", "distance_Å": 7.81, "neighbours": 6, "spins": "opposed", "J_meV": {"from": 0.01, "to": 0.05}}]}, "ground_state": {"method": "r²SCAN", "program": "dft", "energy_above_hull_meV_per_atom": 95, "magnetic_order": "antiferromagnetic"}, "notes_on_the_results": {"notes": ["In this calculation it is an insulator, with a gap of 0.25 eV. That is judged on a k-mesh, between whose points so narrow a gap may close.", "All of one atom's couplings add up to: Ir +5.24 meV. In such a sum each counts as positive where it favours this order. The model fades them out between 7 and 14 Å, and each sum is of the faded ones, though the chief couplings are given whole. Pairs that the crystal's symmetry relates have different couplings in this order, which no Heisenberg model on a rigid lattice would give. One cause may be that the order strains the cell, so that the pairs' lengths differ from those listed by up to 0.10 Å. The couplings are therefore averaged, and then add up to: Ir −2.26 meV. In the model, parallel spins lie 0.87 meV per spin above this order, with the structure held.", "Cooled in UppASD, the model ends in another collinear order, 4.3 meV per spin below this order. In that state the Ir–Ir pairs at 5.49 Å that are opposed in this order have a mean cosine of +1.00, and the Ir–Ir pairs at 5.55 Å that are parallel in this order have a mean cosine of −1.00. That is for the averaged couplings. With those that were calculated, a small turn lowers this order's energy markedly, so a canted state or another order may lie lower.", "In a classical Monte Carlo (UppASD) the cooled state orders at 18 K, against 25 K in mean field. Since that state isn't the collinear order that was calculated, neither of its temperatures is given as a value. Couplings from small turns may not hold so far from the calculated order, so they suggest only that turning some spins would lower it.", "In our tests this response put near neighbours' couplings up to about 4 meV too far in favour of the order that it started from. With couplings as weak as these, that can decide whether the order is stable, and raise its temperature and its magnons' energies and speeds.", "The remaining notes are on the crystal's structure and ground state.", "Another structure of this formula, one built by analogy with a form of Pr₂MgIrO₆, in space group P2_1/c, lies 63 meV per atom below the crystal.", "In its magnetic order, a distortion strains the crystal by up to 1.3% and shifts atoms by up to 0.04 Å, which is averaged out in the structure that is given.", "Without a U, the gap in r²SCAN of a compound with moments on an open d shell can be several times too narrow."]}, "run_times": {"this_property": ["r²SCAN single point (20 atoms, 75 k-points, spin-polarised, light settings): 22 s on 16 vCPUs (Intel Xeon).", "r²SCAN single point with exchange couplings (20 atoms, 108 k-points, spin-polarised): 7.0 min on 16 vCPUs (AMD EPYC).", "UppASD, classical Heisenberg Monte Carlo temperature scan with the model's ground state (2 spins and 86 couplings per cell, supercells of some thousands of spins): 27 s on 16 vCPUs (Intel Xeon).", "Together these used 2.1 vCPU-hours."]}}